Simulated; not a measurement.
{"formula": "Ge", "space_group": "Fd-3m", "property": "relaxed structure and ground state", "method": {"name": "r²SCAN-L", "program": "VASP 6.6.1", "in_general": "The crystal is relaxed with density functional theory in VASP, a plane-wave PAW code, using r²SCAN-L, a meta-GGA functional that takes the density's Laplacian in place of the orbitals' kinetic energy, with spin. DFT starts from a learned potential's guess (PET-MAD or PET-OMat) where that lies near the starting structure, and from the starting structure too where the guess goes far. A few collinear magnetic orders are tried wherever a moment survives, and the relaxation keeps the starting symmetry unless such an order lowers it. All this is at 0 K, for perfectly ordered crystals, without zero-point energy, spin–orbit coupling, a Hubbard U or long-range dispersion forces. VASP gives the energies, forces and stresses, and our own optimiser moves the atoms and the cell, with the stress corrected for the finite cutoff. With moments it converges badly in VASP at these settings. In our tests on 16 small magnets a tenth of its runs failed, and only four crystals had a result after four or more hours on 16 CPUs. Four elements that it doesn't take here converged in it to energies that seem too low by over 0.1 eV per atom, and a compound could do the same."}, "values": {"volume_Å3_per_atom": 23.27, "density_g_per_cm3": 5.18, "formation_energy_eV_per_atom": -0.001, "band_gap_eV": 0.0, "magnetic_order": "none"}, "structure": {"origin_choice": 2, "cell": {"a": 5.71}, "sites": [["Ge", "8a", 0.125, 0.125, 0.125]], "relaxed_in": "r²SCAN-L", "starting_structure": "a measured one from the Crystallography Open Database", "before_relaxation": {"space_group": "Fd-3m", "origin_choice": 2, "cell": {"a": 5.658}, "sites": [["Ge", "8a", 0.125, 0.125, 0.125]]}}, "measured": ["Measured at 298 K: a = 5.658 Å (Hom et al., Journal of Applied Crystallography, 1975; COD 9011999). The relaxed volume is 2.8% larger."], "notes_on_the_results": {"notes": ["Relaxed Ge: space group Fd-3m, 2 atoms in the primitive cell, 23.27 Å³ per atom, 5.18 g/cm³", "Neighbours: Ge has 4 Ge at 2.47 Å [tetrahedron].", "Formation energy: −0.001 eV per atom, from Ge (space group Fd-3m).", "Magnetism: no moments survive from a start with parallel spins.", "Band gap (r²SCAN-L): none, or under 0.05 eV, as the valence and conduction bands touch or nearly do. They are at most 0.01 eV apart, and the search goes no further. The density of states at the Fermi level, averaged over about 0.1 eV, is under 0.02 per eV per atom."]}, "run_times": {"this_calculation": ["VASP, r²SCAN-L single point (2 atoms, 5×5×5 k-mesh, spin-polarised, light settings): 16 s on 4 vCPUs (Intel Xeon).", "The learned potential PET-OMat, finite-difference Hessian to precondition DFT's relaxation, 3 runs (2 atoms): 7 to 12 s each on 4 vCPUs, summing to 28 s.", "VASP, r²SCAN-L relaxation, with its SCF unconverged (2 atoms, 6×6×6 k-mesh): 16 min on 4 vCPUs (Intel Xeon).", "VASP, check of an input that wasn't run, unfinished: 2 s on 4 vCPUs (AMD EPYC).", "VASP, r²SCAN-L relaxation, 3 runs (2 atoms, 3 steps): from 6.0 min (6×6×6 k-mesh) to 16 min (13×13×13 k-mesh) on 4 vCPUs (AMD EPYC), summing to 34 min.", "VASP, r²SCAN-L single point with band energies (2 atoms, 1,024 k-points, bands at 368 k-points): 3.2 min on 4 vCPUs (AMD EPYC).", "Together these used 3.6 vCPU-hours."]}}